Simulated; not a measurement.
{"formula": "Ni2CuAuN", "space_group": "P4/mmm", "property": "optical response and colour of a metal", "method": {"name": "r²SCAN", "program": "dft", "known_error": "In our tests on 21 metals, its reflectance near 633 nm missed the measured one by 4 percentage points in the median, but by 19 to 28 in copper, TiN and AuAl₂, and in an earlier test by 38 in VN."}, "notes": ["The spectrum is that of independent particles, without local fields or spin–orbit coupling. The free electrons' damping isn't calculated, but taken as 0.1 eV. The transitions between bands are smeared by 0.1 eV, and their lifetimes, which would smooth peaks and dips, are left out.", "A reflectance is a flat surface's at normal incidence, and the colour is that of its mirror reflection in daylight. They and ε are means over polarisations. The film is free-standing and has that mean ε, and the sunlight is AM1.5G. The sphere is far smaller than the wavelength, and a value for a range is a mean over photon energy. The dip is the lowest clear local minimum from 390 to 750 nm, and its place is only rough.", "r²SCAN puts the filled d bands of Cu and Au too high, so any transitions from them begin too low, in a true metal by some tenths of an eV.", "The lowest plasmon is taken as the first energy at which ε₁ rises through zero with an ε₂ under 2, or under 5 if that zero is sharp."], "structure": {"cell": {"a": 3.774, "c": 3.935}, "sites": [["Ni", "2e", 0, 0.5, 0.5], ["Cu", "1a", 0, 0, 0], ["Au", "1c", 0.5, 0.5, 0], ["N", "1b", 0, 0, 0.5]], "relaxed_in": "r²SCAN", "starting_structure": "a calculated one from the Alexandria database"}, "values": {"unscreened_plasma_energy_of_free_electrons_eV": 3.63, "least_unscreened_plasma_energy_over_polarisations_eV": 2.48, "polarisation_of_plasmon_and_onset": "across c", "lowest_plasmon_eV": null, "interband_onset_eV": null, "reflectance_percent": {"450 nm": 34, "550 nm": 52, "633 nm": 47, "650 nm": 46}, "permittivity_at_633_nm": {"ε1": 7.3, "ε2": 18}, "dip_in_reflectance": {"wavelength_nm": 450, "reflectance_percent": 34}, "interband_ε2": {"0.5 eV": 30, "0.75 eV": 26, "1 eV": 25, "1.25 eV": 19, "1.5 eV": 15, "2 eV": 19, "3 eV": 11, "5 eV": 8.7}, "colour_CIELAB": {"L*": 75, "a*": -5, "b*": 15, "C*": 16}, "sunlight_absorbed_by_an_opaque_piece_percent": 50, "daylight_through_a_10_nm_film_percent": 28, "width_of_hyperbolic_range_eV": 0.0, "absorption_of_a_small_sphere_in_water_um2_per_um3": {"400 to 700 nm": 16, "700 to 1350 nm": 7.1}, "mean_interband_ε2_from_800_to_2500_nm": 22}, "ground_state": {"method": "r²SCAN", "program": "dft", "energy_above_hull_meV_per_atom": 18, "magnetic_order": "none"}, "notes_on_the_results": {"notes": ["The free electrons' plasma energy is 3.63 eV (4.1 across c and 2.5 along c). The plasmon is given for light polarised across c, where the crystal conducts best. That polarisation's ε₁ first rises through zero at 1.59 eV, but with an ε₂ of 12 that is too damped to count as a plasmon. That polarisation has no plasmon up to 24 eV.", "Up to 8 eV, the mean ε₂ of the transitions between bands has local peaks of 20 at 2.1 eV and 15 at 3.6 eV. For light polarised across c, the ε₂ of the transitions between bands is already over 1 at 0.3 eV, the lowest energy that is looked at, so no onset is given.", "At 633 nm, depending on the polarisation, it reflects 44% across c and 53% along c, a contrast of 8 points by the unrounded values.", "Between 0.5 and 5 eV, a small sphere of it in water absorbs with its most prominent peak at 2.52 eV, where its cross-section for each volume is 23 μm² per μm³ and ε is 1.4 + 9.0i for the polarisation that absorbs most. By 5 eV that cross-section has risen further, to 56. The sphere's plasmon needs ε₁ near −3.5 and a small ε₂.", "From 0.41 eV to 1.58 eV, ε₁ is negative for one polarisation and positive for another, and that is the widest of several such stretches. But to count as hyperbolic it has to be larger in size than ε₂ in both, and no such range is 0.05 eV wide. Within that stretch it comes nearest at 0.51 eV, where ε is −47 + 51i across c and 15 + 16i along c."]}, "run_times": {"this_property": ["r²SCAN single point with independent-particle optics (5 atoms, 1,008 k-points, 252-point k-mesh for the optics, 70 bands, k·p interpolation between the k-points): 55 s on 4 vCPUs (Intel Xeon)."]}}